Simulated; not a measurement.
{"formula": "Y3BO6", "space_group": "Cmc2_1", "property": "Bader charges", "method": {"name": "r²SCAN, with Bader's analysis of the density", "program": "our DFT code", "known_error": "In our tests on over 100 crystals, our DFT code's and VASP's mean charges of an element differed by 0.01 e in the median, and by about 0.3 e at most, in perchlorates, where our DFT code's match a calculation with all the electrons."}, "notes": ["Sites are numbered by element in the order of the structure's list, and are given only where an element's atoms differ by 0.05 e or more.", "A Bader charge is not an oxidation state: in a salt it's usually smaller, and in an alloy it also counts how the atoms share the space.", "Our own script averages the atoms' charges, and gives any maximum of the density on a bond between two like atoms of a non-metal or metalloid to those atoms.", "The remaining notes are on the crystal's structure and ground state.", "The gap in r²SCAN is typically 20 to 30% too narrow, by our tests."], "structure": {"cell": {"a": 8.702, "b": 10.907, "c": 5.128}, "sites": [["Y", "4a", 0, 0.1056, 0], ["Y", "8b", 0.1909, 0.3914, 0.0447], ["B", "4a", 0, 0.3064, 0.5963], ["O", "4a", 0, 0.2946, 0.3039], ["O", "4a", 0, 0.4368, 0.6981], ["O", "8b", 0.1381, 0.2452, 0.7203], ["O", "8b", 0.1604, 0.0138, 0.2759]], "relaxed_in": "r²SCAN", "starting_structure": "a calculated one from the Alexandria database"}, "values": {"mean_charges_e": {"Y": 2.22, "B": 2.4, "O": -1.51}, "charges_of_unlike_sites_e": {"O1": -1.58, "O2": -1.56, "O3": -1.55, "O4": -1.42}, "mean_basin_volumes_Å3": {"Y": 12.4, "B": 1.3, "O": 13.9}}, "ground_state": {"method": "r²SCAN", "program": "our DFT code", "energy_above_hull_meV_per_atom": 76, "magnetic_order": "none"}, "run_times": {"this_property": ["Our DFT code, r²SCAN single point with Bader charges (20 atoms, 180 k-points): 69 s on 4 vCPUs (AMD EPYC)."]}}